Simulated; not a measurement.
{"formula": "Ti4Mo3Rh", "space_group": "Pmmm", "property": "plasma frequency and Fermi velocity", "method": {"name": "r²SCAN", "program": "The DFT code and BoltzTraP2 26.3.1", "known_error": "In our tests on 28 metals, its plasma frequencies missed the measured ones by 13% in the median and were mostly too high, most of all in the magnets Fe and FeSn, at 1.7 and 2.6 times the measured."}, "notes": ["BoltzTraP2 interpolated the bands from 5104 irreducible k-points. The sums over the Fermi surface are at 300 K, without spin–orbit coupling. The plasma frequency is Drude's, unscreened. All electrons are taken to have one mean free path λ, which isn't calculated. Correlations that make electrons heavier are left out."], "structure": {"cell": {"a": 3.102, "b": 4.479, "c": 8.857}, "sites": [["Ti", "1a", 0, 0, 0], ["Ti", "1c", 0, 0, 0.5], ["Ti", "2r", 0, 0.5, 0.2533], ["Mo", "1f", 0.5, 0.5, 0], ["Mo", "2s", 0.5, 0, 0.2513], ["Rh", "1h", 0.5, 0.5, 0.5]], "relaxed_in": "r²SCAN", "starting_structure": "a calculated one from the Alexandria database"}, "values": {"plasma_frequency_eV": 5.88, "rms_fermi_velocity_1e5_m_per_s": 4.18, "resistivity_times_mean_free_path_1e-16_ohm_m2": 6.64, "lowest_plasma_frequency_eV": 4.73, "highest_plasma_frequency_eV": 7.13, "resistivity_times_mean_free_path_along_best_axis_1e-16_ohm_m2": 4.58, "resistivity_times_mean_free_path_along_worst_axis_1e-16_ohm_m2": 10.1}, "ground_state": {"method": "r²SCAN", "program": "dft", "energy_above_hull_meV_per_atom": 65, "magnetic_order": "none"}, "notes_on_the_results": {"notes": ["The plasma frequency is 7.13 eV along a, 5.53 along b and 4.73 along c, with a root mean square of 5.88. On their own k-mesh, these sums have 1.16 states per eV and atom at the Fermi level.", "The resistivity times λ is 4.58 × 10⁻¹⁶ Ω m² along a, 7.42 along b and 10.1 along c, with a harmonic mean of 6.64."]}, "run_times": {"this_property": ["r²SCAN single point with band energies (8 atoms, 378 k-points, bands at 115 k-points): 18 s on 4 vCPUs (AMD EPYC).", "r²SCAN single point with band energies, 12 runs (8 atoms, 378 k-points): from 9 s (bands at 288 k-points) to 24 s (bands at 1,276 k-points) on 16 vCPUs (AMD EPYC), summing to 3.1 min.", "BoltzTraP2, band interpolation and Boltzmann transport, 4 runs (8 atoms, 10 bands): from 5 s (115 irreducible k-points) to 20 s (1,881 irreducible k-points) on 4 vCPUs (AMD EPYC), summing to 37 s.", "BoltzTraP2, band interpolation and Boltzmann transport (8 atoms, 10 bands, 5,104 irreducible k-points): 80 s on 32 vCPUs (Intel Xeon).", "Together these used 95 vCPU-minutes."]}}